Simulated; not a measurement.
{"formula": "LaOF", "space_group": "P4/nmm", "property": "surface energy and band edges", "of": {"face": "(1 0 0)", "termination": "LaOF, with LaOF at 2.04 Å beneath it as cut"}, "method": {"name": "r²SCAN on a slab, with HSE06 for the band edges that are marked so", "program": "dft", "known_error": "In our tests on ten faces, ionisation energies were on average 0.4 eV off in HSE06 and 0.8 in r²SCAN, and up to 1.1 and 1.7 too low (MgO), and seven faces' affinities 0.3 and 0.4 eV off on average, and up to 0.9 and 1.2; the surface energy is untested."}, "notes": ["The band edges are the crystal's own, and leave out the face's states in the gap.", "The cut breaks 8.4 La–F (2.63 Å) and 8.4 La–O (2.39 Å) bonds per nm², for the two new faces together.", "The slab is bare and stoichiometric. A learned potential (PET-OMat) chose its cut and starting positions, from which r²SCAN relaxed it, with its middle held. A reconstruction may have been missed.", "The remaining notes are on the crystal's structure and ground state.", "The gap in r²SCAN is typically 20 to 30% too narrow, by our tests."], "values": {"surface_energy_J_per_m2": 0.92, "ionisation_energy_eV": 5.02, "electron_affinity_eV": -0.02, "ionisation_energy_hse06_eV": 5.68, "electron_affinity_hse06_eV": -0.69, "filled_surface_states_above_valence_top_eV": 0.15, "tensile_surface_stress_averaged_over_directions_N_per_m": 0.8, "outer_atoms_move_out_from_slab_middle_A": {"La": -0.16, "O": -0.05, "F": -0.09}}, "structure": {"origin_choice": 2, "cell": {"a": 4.076, "c": 5.827}, "sites": [["La", "2c", 0.25, 0.25, 0.2156], ["O", "2a", 0.75, 0.25, 0], ["F", "2b", 0.75, 0.25, 0.5]], "relaxed_in": "r²SCAN", "starting_structure": "a calculated one from the Materials Project", "slab": {"atoms": 36, "thickness_A": 24.5, "surface_cell": {"a": 4.08, "b": 5.83, "gamma": 90.0}}}, "ground_state": {"method": "r²SCAN", "program": "dft", "energy_above_hull_meV_per_atom": 0, "magnetic_order": "none"}, "notes_on_the_results": {"notes": ["The slab's lowest empty level lies 0.7 eV below the crystal's conduction band. It isn't counted as a state of the face, since it is bound by under 0.7 eV, if at all, and so probably spreads into the vacuum.", "Another cut of this face gives 0.84 J/m²."]}, "run_times": {"this_property": ["The learned potential PET-OMat, first guess at the structure, which DFT may not use (6 atoms): 8 s on 4 vCPUs (AMD EPYC).", "The learned potential PET-OMat, screening and relaxations of candidate slabs, 3 runs (at most 128 atoms): from 32 s (1 face) to 2.1 min (12 faces) on 16 vCPUs, summing to 3.3 min.", "r²SCAN relaxation in a fixed cell, 2 runs (cell with vacuum): 23 s (18 atoms, 16 k-points, 4 steps) and 50 s (30 atoms, 12 k-points, 5 steps) on 4 vCPUs.", "r²SCAN relaxation in a fixed cell, 6 runs (cell with vacuum): from 13 s (24 atoms, 16 k-points, 4 steps) to 73 s (72 atoms, 8 k-points, 5 steps) on 16 vCPUs (AMD EPYC), summing to 3.0 min.", "r²SCAN single point, 12 runs: from 2 s (6 atoms, 5×5×5 k-mesh) to 82 s (30 atoms, 15 k-points, cell with vacuum) on 4 vCPUs, summing to 4.4 min.", "r²SCAN single point, 4 runs (cell with vacuum): from 15 s (36 atoms, 20 k-points) to 55 s (72 atoms, 10 k-points) on 16 vCPUs (AMD EPYC), summing to 1.9 min.", "r²SCAN single point with band energies, 4 runs (cell with vacuum): from 18 s (24 atoms, 25 k-points, bands at 39 k-points) to 2.4 min (72 atoms, 10 k-points, bands at 21 k-points) on 16 vCPUs (AMD EPYC), summing to 4.0 min.", "r²SCAN single point with band energies (6 atoms, 64 k-points, bands at 1 k-point): 5 s on 4 vCPUs (AMD EPYC).", "HSE06 single point with band energies (6 atoms, 64 k-points, bands at 4 k-points): 7 s on 16 vCPUs (AMD EPYC).", "HSE06 single point, 4 runs (cell with vacuum): from 78 s (18 atoms, 9 k-points) to 29 min (48 atoms, 6 k-points) on 16 vCPUs (AMD EPYC), summing to 41 min.", "Together these used 15 vCPU-hours.", "These runs were for 4 cuts of its faces together."]}}